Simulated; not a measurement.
{"material": "amorphous Si₇₄Al₂₆ oxynitride with 8% N", "nominal_atomic_percent": {"Al": 9.29, "N": 5.14, "O": 59.12, "Si": 26.45}, "how_its_cells_were_made": "The learned potential PET-MAD-S 1.6 cooled 6 melts of about 98 atoms (starting temperature 4000 to 4400 K) at 87 to 97 K/ps, with its pressure corrected to DFT's, to 45% of their starting temperature, and then to 300 K in a few ps. VASP, in r²SCAN+rVV10 without spin, then relaxed each glass's atoms and volume at 0 K. Springs kept the hot anions from pairing. So fast a quench leaves more disorder than a real glass has, and the composition may really crystallise or unmix.", "cell": "Number 2 of 6. One cell's values scatter about the glass's.", "atoms_in_the_cell": {"Al": 9, "N": 5, "O": 58, "Si": 26}, "structure": {"method": "A learned potential's quench, last relaxed in r²SCAN+rVV10 by our DFT code.", "cubic_cell_side_angstrom": 11.061, "positions_angstrom": {"Al": [[4.21, 1.8, 1.3], [10.04, 9.93, 0.51], [9.35, 1.3, 2.42], [3.52, 4.24, 2.28], [0.67, 7.59, 2.12], [1.79, 1.7, 2.99], [3.64, 6.92, 2.74], [8.41, 9.49, 4.74], [10.44, 1.67, 10.46]], "N": [[9.76, 0.66, 0.74], [7.87, 2.47, 2.98], [9.23, 7.75, 4.69], [3.74, 5.82, 1.33], [1.82, 3.56, 2.63]], "O": [[3.77, 5.4, 3.83], [6.33, 1.82, 5.13], [6.78, 9.56, 4.21], [9.32, 10.66, 3.72], [6.94, 7.07, 10.73], [1.39, 7.61, 0.61], [6.7, 7.01, 3.77], [0.06, 9.43, 10.29], [4.46, 0.09, 9.68], [0.86, 9.87, 4.44], [0.12, 5.93, 2.43], [2.78, 1.02, 1.79], [10.39, 5.57, 6.05], [1.32, 7.37, 9.07], [2.3, 2.18, 7.31], [10.04, 3.35, 10.7], [0.83, 1.5, 9.52], [10.17, 3.47, 2.56], [4.55, 8.27, 3.27], [2.98, 8.88, 5.66], [7.14, 0.18, 9.93], [3.11, 5.42, 9.68], [8.21, 5.09, 9.69], [1.37, 5.16, 7.76], [3.33, 6.92, 7.43], [6.07, 4.18, 4.24], [10.45, 3.42, 7.54], [10.91, 9.27, 2.13], [8.58, 5.21, 3.63], [0.13, 0.92, 3.0], [5.54, 0.82, 0.85], [8.61, 8.96, 0.51], [7.87, 8.82, 9.04], [7.72, 6.13, 5.99], [5.13, 5.49, 6.2], [0.04, 0.87, 7.11], [4.33, 9.24, 7.94], [3.79, 3.4, 5.53], [2.21, 1.51, 4.67], [9.75, 7.73, 7.43], [6.74, 1.53, 7.82], [8.39, 9.83, 6.52], [5.98, 9.35, 10.97], [9.21, 1.45, 8.82], [7.03, 3.83, 6.91], [8.74, 1.9, 6.23], [2.26, 10.79, 8.13], [7.48, 2.73, 10.24], [2.76, 9.22, 10.15], [3.83, 3.43, 0.55], [5.56, 4.93, 10.37], [0.74, 7.66, 5.76], [1.97, 7.7, 3.39], [4.89, 2.66, 2.77], [8.15, 4.47, 1.13], [6.46, 6.19, 8.23], [5.35, 8.06, 5.84], [1.13, 3.75, 5.57]], "Si": [[2.37, 2.66, 5.75], [5.72, 10.92, 10.68], [8.54, 3.89, 10.72], [3.44, 10.1, 8.98], [7.58, 1.51, 9.2], [7.38, 8.6, 10.64], [1.69, 8.53, 4.82], [4.02, 8.22, 6.74], [8.63, 8.81, 7.68], [7.16, 2.28, 6.45], [5.8, 8.31, 4.26], [0.32, 4.5, 6.75], [6.59, 5.38, 6.84], [0.44, 4.39, 2.53], [8.57, 3.98, 2.61], [4.66, 4.62, 4.95], [10.9, 10.41, 3.34], [1.34, 8.44, 10.3], [8.06, 6.5, 4.44], [4.04, 4.99, 10.96], [2.32, 6.23, 8.51], [1.39, 1.08, 8.08], [6.76, 5.81, 9.77], [10.27, 7.18, 5.94], [9.9, 1.91, 7.35], [6.29, 2.65, 3.69]]}}, "density": {"method": "The volume that VASP's r²SCAN+rVV10 gave after the learned potential's quench.", "known_error": "It was 4% from the measured density (root mean square) in 45 oxide glasses and dense films.", "g_per_cm3": 2.42}, "thermal_conductivity": {"method": "Calculated by the harmonic theory of Allen and Feldman, in r²SCAN+rVV10 without spin, by our plane-wave PAW DFT code. That relaxed the cell's atoms again at its volume, to 0.003 eV/Å, and found its force constants by perturbation theory, at 500 eV and Γ. They were interpolated to 4×4×4 wavevectors, with the long-ranged forces of the Born charges. A mode's diffusivity sums its couplings to the others by the heat flux, and we gave that sum's delta function a Gaussian's standard deviation of 1.5 meV, which is four spacings of the lower half of the modes. The modes have Bose–Einstein statistics, and the structure is frozen at every temperature. Anharmonicity, the long free paths of sound waves, any electrons' heat and a film's interfaces are left out.", "known_error": "It usually reads low, and it failed its check on films. For about 55 bulk oxide glasses at room temperature, it gave a median 0.8 of the measured value, and 0.65 to 1.1 for eight in ten. About a quarter of those were measured as diffusivities, which we multiplied by our own heat capacities. For 19 oxide and nitride films the median was 0.8 too, but that range was 0.5 to 1.6, and it predicted the changes between one laboratory's films no better than assuming none. In–Zn and In–Ga–Zn oxides read 0.45 to 0.75, and no oxide of Hf or Zr could be checked. Other temperatures are nearly unchecked, and the cold values can be much lower still, as Si₃N₄'s was at 100 K.", "at_300_k_w_per_m_k": 0.956, "along_x_y_and_z_at_300_k_w_per_m_k": [1.02, 0.857, 0.99], "by_temperature_w_per_m_k": {"100 K": 0.453, "150 K": 0.648, "200 K": 0.785, "250 K": 0.883, "300 K": 0.956, "400 K": 1.05, "500 K": 1.12, "600 K": 1.16}}, "dielectric_response": {"method": "Perturbation theory in r²SCAN+rVV10 by our DFT code, on a shifted 2×2×2 mesh, with the ions' part from the harmonic modes at Γ. One soft mode can dominate that part in a cell.", "known_error": "These weren't themselves checked against measurements. In 356 oxide cells both constants were a median 2% above those of a method in VASP, whose static constant erred by about 25% against measured oxides. That one was 1.6 to 1.8 times too high for five of nine films with much La or Zr, and only 0.4 to 0.6 of the four highest measured constants, those of Nb₂O₅, SrTa₂O₆, LaLuO₃ and a bismuth borate.", "electronic_dielectric_constant": 2.41, "static_dielectric_constant": 4.99, "mean_born_charges_e": {"Al": 2.61, "N": -1.92, "O": -1.66, "Si": 3.17}}, "run_times": ["r²SCAN+rVV10 relaxation, perturbation theory with a field and Allen–Feldman sums in our DFT code (98 atoms): 434 s on 16 vCPUs (AMD EPYC)."]}